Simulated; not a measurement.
{"formula": "AgAlBr4", "space_group": "P-42c", "property": "Bader charges", "method": {"name": "r²SCAN+rVV10, with Bader's analysis of the density", "program": "our DFT code", "known_error": "In our tests on over 100 crystals, our DFT code's and VASP's mean charges of an element differed by 0.01 e in the median, and by about 0.3 e at most, in perchlorates, where our DFT code's match a calculation with all the electrons."}, "notes": ["A Bader charge is not an oxidation state: in a salt it's usually smaller, and in an alloy it also counts how the atoms share the space.", "Our own script averages the atoms' charges, and gives any maximum of the density on a bond between two like atoms of a non-metal or metalloid to those atoms.", "The remaining notes are on the crystal's structure and ground state.", "r²SCAN+rVV10 puts Cu's and Ag's filled d levels too high, so such a compound's gap is typically 1 to 2 eV too narrow, and can close."], "values": {"mean_charges_e": {"Ag": 0.49, "Al": 2.36, "Br": -0.71}, "mean_basin_volumes_Å3": {"Ag": 24.5, "Al": 5.4, "Br": 40.1}}, "structure": {"cell": {"a": 5.866, "c": 11.084}, "sites": [["Ag", "2e", 0, 0, 0], ["Al", "2b", 0.5, 0, 0.25], ["Br", "8n", 0.2482, 0.2842, 0.6342]], "relaxed_in": "r²SCAN+rVV10", "starting_structure": "a calculated one, made by putting other elements into a structure from the Materials Project or the Crystallography Open Database and relaxing it with the learned potential PET-OMat"}, "ground_state": {"method": "r²SCAN+rVV10", "program": "our DFT code", "energy_above_hull_meV_per_atom": 0, "magnetic_order": "none"}, "run_times": {"this_property": ["Our DFT code, r²SCAN+rVV10 single point with Bader charges (12 atoms, 100 k-points): 34 s on 4 vCPUs (Intel Xeon)."]}}